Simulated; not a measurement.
{"material": "Rh₂P on AlN(0001)", "family": "contacts to nitride semiconductors", "design": {"semiconductor": "AlN", "face": "(0001)", "contact": "Rh2P"}, "name": "Rh₂P on AlN(0001)", "semiconductor": "AlN", "semiconductor_face": "(0001)", "contact": "Rh2P", "contact_structure": "relaxed from COD 1539071", "contact_space_group": "Fm-3m", "spin": "none, so any magnetic order is left out", "terminating_element": null, "segregated_element": null, "method": "Periodic cells of alternating semiconductor and contact, each with two interfaces and its own orientation of the contact, which takes the strain. The learned potential PET-MAD chose each cell's endings and arrangement. Our DFT code then relaxed all but the semiconductor's middle in r²SCAN (PAW, 480 eV). A barrier joins r²SCAN's Fermi level to the bulk's HSE06 band edges through the electrostatic potential in that middle, with spin–orbit coupling in the valence edge. It is the named face's, and the interface energy is the mean of that face's and the opposite one's. The interface energy is against the bulk semiconductor and the strained contact, whose strain energy is the learned potential's, at the chemical potentials given, which are in the middle of any range that is left free, and against the pure element for any added atoms. That with no reservoir has each cell at the potentials that favour it least, of those that the two crystals allow. A relaxation has settled once its forces are under 0.12 eV/Å and the next step promises under 0.03 eV, or once they are under 0.35 eV/Å and two steps have gained under 0.03 eV.", "check_against_measurements": {"summary": "This method failed its comparison with measurements on such contacts. Against published electron barriers of 13 contacts on GaN and AlN, it was 1.16 eV off (root mean square), though studies of n-type and p-type layers differ by more than that among themselves. Within one study, the difference between two contacts was 1.00 eV off, which is worse than the 0.42 eV of predicting none. AlGaN₂, BN, most compounds and interface energies are unchecked. That comparison came before the search was made to favour stoichiometric faces, and a rerun of most of its cases was still worse than predicting none. The calculated gaps of GaN and AlN are 3.15 and 5.61 eV, against a measured 3.43 (Liu et al., MRS Proceedings) and 6.02 (Physical Review B 82, 075208, 2010). So these values are this method's, and aren't known to be a real contact's.", "properties": {}}, "notes": ["with one cell, the barrier is that of the arrangement found, and another search could give a different one", "on this polar face the barrier is rough, as the potential's slope in the semiconductor's middle is followed in a straight line to the face", "every interface is clean and at 0 K; the search lets the outer 3 to 4 Å of each crystal mix, which for a reactive metal can take up most or all of the contact, as that may be only 11 Å thick", "the search is short and can miss the lowest arrangement, and the barriers have no image lowering or band bending", "the k-mesh is shifted to leave out the zone's centre, so states at a band's very edge aren't sampled; a negative barrier means that the Fermi level lies in the band, and its size is rough", "VASP supplied the band edges' small steps from the k-mesh to the true extrema, and the spin–orbit shift", "in choosing the cells, any more or less N than a stoichiometric face has was priced at whichever end of the semiconductor's range of chemical potentials favours it least", "the search could add or remove outer atoms, so the element that meets the contact needn't be the one that usually ends this face"], "electron_barrier_eV": 2.19, "hole_barrier_eV": 3.42, "hse06_band_gap_eV": 5.61, "interface_energy_J_per_m2": 2.45, "interface_energy_with_no_reservoir_J_per_m2": 3.13, "values_are": "means over the cells", "cells_without_a_result": 0, "barrier_standard_error_eV": 0.27, "barrier_standard_error_is": "from the 0.27 eV by which such a contact's cells usually scatter", "chemical_potentials_against_the_elements_eV": {"Al": -1.63, "N": -1.63, "Rh": -0.63, "P": -1.27}, "cells": [{"contact_face": "(100)", "contact_strains_percent": [1.5, -2.3], "area_angstrom2": 75.2, "formula": "Al81N81P25Rh40", "electron_barrier_eV": 2.19, "hole_barrier_eV": 3.42, "interface_energy_J_per_m2": 2.45, "rough_electron_barrier_at_the_opposite_face_eV": 2.6, "k_mesh": [6, 2, 1], "largest_force_eV_per_angstrom": 0.088, "relaxation_settled": true, "thickest_mixed_layer_angstrom": 0.0, "contact_atoms": 65, "contact_atoms_over_3.6_angstrom_from_the_semiconductors": 37, "structure_from_the_learned_potential": {"lattice_angstrom": [[0.0, 5.38, 0.0], [-13.977, -2.69, 0.0], [3.735, 0.759, 35.152]], "species": ["P", "P", "P", "P", "P", "Rh", "Rh", "Rh", "Rh", "Rh", "Rh", "Rh", "Rh", "Rh", "Rh", "P", "P", "P", "P", "P", "N", "N", "N", "N", "N", "N", "N", "N", "N", "Al", "Al", "Al", "Al", "Al", "Al", "Al", "Al", "Al", "N", "N", "N", "N", "N", "N", "N", "N", "N", "Al", "Al", "Al", "Al", "Al", "Al", "Al", "Al", "Al", "N", "N", "N", "N", "N", "N", "N", "N", "N", "Al", "Al", "Al", "Al", "Al", "Al", "Al", "Al", "Al", "N", "N", "N", "N", "N", "N", "N", "N", "N", "Al", "Al", "Al", "Al", "Al", "Al", "Al", "Al", "Al", "N", "N", "N", "N", "N", "N", "N", "N", "N", "Al", "Al", "Al", "Al", "Al", "Al", "Al", "Al", "Al", "N", "N", "N", "N", "N", "N", "N", "N", "N", "Al", "Al", "Al", "Al", "Al", "Al", "Al", "Al", "Al", "N", "N", "N", "N", "N", "N", "N", "N", "N", "Al", "Al", "Al", "Al", "Al", "Al", "Al", "Al", "Al", "N", "N", "N", "N", "N", "N", "N", "N", "N", "Al", "Al", "Al", "Al", "Al", "Al", "Al", "Al", "Al", "N", "N", "N", "N", "N", "N", "N", "N", "N", "Al", "Al", "Al", "Al", "Al", "Al", "Al", "Al", "Al", "P", "P", "P", "P", "P", "Rh", "Rh", "Rh", "Rh", "Rh", "Rh", "Rh", "Rh", "Rh", "Rh", "P", "P", "P", "P", "P", "Rh", "Rh", "Rh", "Rh", "Rh", "Rh", "Rh", "Rh", "Rh", "Rh", "P", "P", "P", "P", "P", "Rh", "Rh", "Rh", "Rh", "Rh", "Rh", "Rh", "Rh", "Rh", "Rh"], "cartesian_positions_angstrom": [[-13.976, 0.153, -14.842], [-8.402, 0.209, -14.605], [-5.572, 2.885, -14.6], [-2.857, 0.164, -14.652], [-11.121, 2.829, -14.659], [-1.298, 1.4, -13.419], [-12.67, -1.291, -13.42], [-12.574, 1.422, -13.363], [-1.41, 4.113, -13.35], [-7.229, -1.381, -13.244], [-6.753, 1.308, -13.257], [-3.571, 0.319, -12.37], [-10.404, 2.998, -12.373], [-4.632, 3.028, -12.285], [-9.344, 0.332, -12.279], [-13.974, -2.666, -12.132], [-8.231, 2.455, -11.946], [-5.744, -0.232, -11.947], [-2.4, 2.648, -11.984], [-11.577, -0.033, -11.987], [-13.976, -2.686, -10.385], [-1.684, 2.688, -10.343], [-12.295, 0.0, -10.347], [-6.17, -0.054, -10.265], [-7.808, 2.634, -10.262], [-3.154, 0.025, -10.182], [-10.824, 2.714, -10.188], [-9.282, 0.01, -10.124], [-4.696, 2.701, -10.127], [-13.977, -0.847, -9.811], [-1.632, 4.513, -9.729], [-6.206, 1.777, -9.684], [-12.345, 1.824, -9.729], [-7.771, -0.914, -9.685], [-4.614, 4.448, -9.578], [-9.365, 1.757, -9.578], [-10.774, -0.938, -9.589], [-3.206, 1.753, -9.586], [-13.977, -0.878, -7.915], [-1.538, 4.484, -7.837], [-12.438, 1.795, -7.838], [-6.23, 1.77, -7.786], [-7.746, -0.92, -7.786], [-4.66, -0.896, -7.708], [-9.318, 1.794, -7.709], [-10.876, -0.894, -7.725], [-3.102, 1.796, -7.723], [-0.0, 0.014, -7.221], [-1.545, 2.698, -7.193], [-12.433, 0.009, -7.194], [-6.217, -0.009, -7.145], [-7.761, 2.681, -7.145], [-4.675, 2.68, -7.15], [-9.303, -0.011, -7.152], [-3.096, -0.005, -7.156], [-10.882, 2.685, -7.156], [-12.439, 0.005, -5.3], [-9.316, -0.009, -5.266], [-10.884, 2.684, -5.271], [-6.215, -0.002, -5.264], [-7.762, 2.687, -5.264], [-3.093, -0.006, -5.271], [-4.662, 2.681, -5.265], [-0.0, 0.013, -5.32], [-1.538, 2.695, -5.3], [-0.0, 1.796, -4.676], [-10.877, -0.897, -4.68], [-12.432, 1.795, -4.678], [-7.765, -0.901, -4.662], [-9.321, 1.789, -4.674], [-4.657, 4.479, -4.674], [-6.213, 1.789, -4.662], [-1.545, 4.485, -4.678], [-3.1, 1.793, -4.68], [0.0, 1.793, -2.781], [-10.871, -0.897, -2.781], [-12.424, 1.793, -2.781], [-7.765, -0.897, -2.781], [-9.318, 1.793, -2.781], [-4.659, 4.483, -2.781], [-6.212, 1.793, -2.781], [-1.553, 4.483, -2.781], [-3.106, 1.793, -2.781], [-12.424, 0.0, -2.193], [-9.318, 0.0, -2.193], [-10.871, 2.69, -2.193], [-6.212, 0.0, -2.193], [-7.765, 2.69, -2.193], [-3.106, 0.0, -2.193], [-4.659, 2.69, -2.193], [0.0, 0.0, -2.193], [-1.553, 2.69, -2.193], [-12.424, 0.0, -0.294], [-9.318, 0.0, -0.294], [-10.871, 2.69, -0.294], [-6.212, 0.0, -0.294], [-7.765, 2.69, -0.294], [-3.106, 0.0, -0.294], [-4.659, 2.69, -0.294], [0.0, 0.0, -0.294], [-1.553, 2.69, -0.294], [0.0, 1.793, 0.294], [-10.871, -0.897, 0.294], [-12.424, 1.793, 0.294], [-7.765, -0.897, 0.294], [-9.318, 1.793, 0.294], [-4.659, 4.483, 0.294], [-6.212, 1.793, 0.294], [-1.553, 4.483, 0.294], [-3.106, 1.793, 0.294], [0.0, 1.793, 2.193], [-10.871, -0.897, 2.193], [-12.424, 1.793, 2.193], [-7.765, -0.897, 2.193], [-9.318, 1.793, 2.193], [-4.659, 4.483, 2.193], [-6.212, 1.793, 2.193], [-1.553, 4.483, 2.193], [-3.106, 1.793, 2.193], [-12.424, 0.0, 2.781], [-9.318, 0.0, 2.781], [-10.871, 2.69, 2.781], [-6.212, 0.0, 2.781], [-7.765, 2.69, 2.781], [-3.106, 0.0, 2.781], [-4.659, 2.69, 2.781], [0.0, 0.0, 2.781], [-1.553, 2.69, 2.781], [-12.424, -0.002, 4.698], [-9.318, 0.0, 4.693], [-10.872, 2.688, 4.698], [-6.212, -0.0, 4.697], [-7.765, 2.693, 4.686], [-3.105, -0.0, 4.697], [-4.658, 2.687, 4.692], [0.0, 0.001, 4.694], [-1.552, 2.694, 4.687], [-0.007, 1.795, 5.257], [-10.868, -0.898, 5.261], [-12.427, 1.792, 5.26], [-7.768, -0.897, 5.26], [-9.312, 1.795, 5.256], [-4.658, 4.479, 5.256], [-6.217, 1.797, 5.254], [-1.551, 4.483, 5.262], [-3.1, 1.797, 5.255], [-3.09, 1.8, 7.174], [-6.225, 1.799, 7.173], [-0.017, 1.802, 7.176], [-9.3, 1.802, 7.173], [-4.656, 4.469, 7.179], [-12.433, 1.785, 7.188], [-10.861, -0.905, 7.19], [-7.77, -0.891, 7.184], [-1.547, 4.488, 7.188], [-6.21, 0.005, 7.708], [-3.106, 0.008, 7.713], [-4.658, 2.661, 7.719], [-12.431, -0.022, 7.719], [-10.863, 2.665, 7.718], [-0.002, 0.02, 7.738], [-9.314, 0.021, 7.737], [-1.554, 2.707, 7.763], [-7.764, 2.707, 7.759], [-6.18, -0.001, 9.62], [-3.136, 0.005, 9.628], [-4.658, 2.601, 9.639], [-12.421, -0.077, 9.637], [-10.875, 2.611, 9.635], [-13.966, -2.639, 9.68], [-9.325, 0.051, 9.677], [-7.76, 2.762, 9.724], [-1.557, 2.764, 9.733], [-4.659, 4.421, 10.103], [-12.448, 1.735, 10.149], [-10.846, -0.955, 10.14], [-7.755, -0.797, 10.229], [-1.564, 4.586, 10.23], [-6.234, 1.775, 10.275], [-3.086, 1.78, 10.293], [-0.024, 1.833, 10.332], [-9.294, 1.835, 10.335], [-1.84, 0.826, 12.335], [-7.44, 0.83, 12.316], [-10.267, -1.671, 12.352], [-13.032, 1.028, 12.37], [-4.642, 3.773, 12.381], [-3.246, 2.279, 13.449], [-6.05, 2.284, 13.436], [-8.876, 2.234, 13.403], [-0.431, 2.241, 13.447], [-11.643, -0.348, 13.577], [-11.644, 2.344, 13.587], [-0.471, 4.939, 13.644], [-8.826, -0.446, 13.59], [-6.05, -0.393, 13.669], [-3.239, -0.398, 13.678], [-4.644, 0.966, 14.995], [-1.863, 3.583, 14.995], [-7.432, 3.58, 14.956], [-10.235, 0.946, 14.954], [-13.051, -1.742, 14.99], [-0.47, 2.266, 16.335], [-11.645, 2.274, 16.331], [-6.041, 2.274, 16.324], [-3.254, -0.414, 16.416], [-8.835, -0.424, 16.316], [-3.255, 2.276, 16.343], [-0.467, 4.96, 16.398], [-8.832, 2.262, 16.268], [-6.037, -0.423, 16.412], [-11.647, -0.407, 16.32], [-4.641, 3.633, 17.785], [-1.864, 0.93, 17.784], [-10.238, -1.763, 17.668], [-7.422, 0.917, 17.726], [-13.06, 0.928, 17.739], [-0.466, 4.953, 19.189], [-11.665, -0.429, 19.028], [-6.025, -0.422, 19.207], [-3.255, 2.296, 19.136], [-8.819, 2.272, 19.028], [-3.246, -0.394, 19.17], [-0.48, 2.272, 19.164], [-8.816, -0.435, 19.029], [-6.038, 2.26, 19.144], [-11.661, 2.28, 19.057]]}, "structure_relaxed_in_r2scan": {"lattice_angstrom": [[0.0, 5.38, 0.0], [-13.977, -2.69, 0.0], [3.747, 0.713, 35.172]], "species": ["P", "P", "P", "P", "P", "Rh", "Rh", "Rh", "Rh", "Rh", "Rh", "Rh", "Rh", "Rh", "Rh", "P", "P", "P", "P", "P", "N", "N", "N", "N", "N", "N", "N", "N", "N", "Al", "Al", "Al", "Al", "Al", "Al", "Al", "Al", "Al", "N", "N", "N", "N", "N", "N", "N", "N", "N", "Al", "Al", "Al", "Al", "Al", "Al", "Al", "Al", "Al", "N", "N", "N", "N", "N", "N", "N", "N", "N", "Al", "Al", "Al", "Al", "Al", "Al", "Al", "Al", "Al", "N", "N", "N", "N", "N", "N", "N", "N", "N", "Al", "Al", "Al", "Al", "Al", "Al", "Al", "Al", "Al", "N", "N", "N", "N", "N", "N", "N", "N", "N", "Al", "Al", "Al", "Al", "Al", "Al", "Al", "Al", "Al", "N", "N", "N", "N", "N", "N", "N", "N", "N", "Al", "Al", "Al", "Al", "Al", "Al", "Al", "Al", "Al", "N", "N", "N", "N", "N", "N", "N", "N", "N", "Al", "Al", "Al", "Al", "Al", "Al", "Al", "Al", "Al", "N", "N", "N", "N", "N", "N", "N", "N", "N", "Al", "Al", "Al", "Al", "Al", "Al", "Al", "Al", "Al", "N", "N", "N", "N", "N", "N", "N", "N", "N", "Al", "Al", "Al", "Al", "Al", "Al", "Al", "Al", "Al", "P", "P", "P", "P", "P", "Rh", "Rh", "Rh", "Rh", "Rh", "Rh", "Rh", "Rh", "Rh", "Rh", "P", "P", "P", "P", "P", "Rh", "Rh", "Rh", "Rh", "Rh", "Rh", "Rh", "Rh", "Rh", "Rh", "P", "P", "P", "P", "P", "Rh", "Rh", "Rh", "Rh", "Rh", "Rh", "Rh", "Rh", "Rh", "Rh"], "cartesian_positions_angstrom": [[-13.981, 0.17, -14.835], [-8.439, 0.23, -14.578], [-5.56, 2.897, -14.586], [-2.887, 0.195, -14.628], [-11.107, 2.842, -14.642], [-1.308, 1.425, -13.395], [-12.66, -1.272, -13.394], [-12.584, 1.438, -13.35], [-1.414, 4.134, -13.333], [-7.204, -1.349, -13.242], [-6.782, 1.338, -13.259], [-3.549, 0.306, -12.344], [-10.427, 2.974, -12.351], [-4.64, 3.029, -12.279], [-9.335, 0.332, -12.281], [-13.979, -2.657, -12.131], [-8.234, 2.496, -11.957], [-5.743, -0.188, -11.96], [-2.412, 2.681, -11.979], [-11.567, 0.001, -11.988], [-13.975, -2.685, -10.381], [-1.691, 2.692, -10.323], [-12.286, 0.005, -10.328], [-6.158, -0.048, -10.25], [-7.818, 2.638, -10.25], [-3.15, 0.028, -10.12], [-10.825, 2.717, -10.129], [-9.268, 0.011, -10.072], [-4.708, 2.702, -10.077], [-13.976, -0.844, -9.826], [-1.623, 4.517, -9.729], [-6.219, 1.777, -9.684], [-12.353, 1.828, -9.729], [-7.757, -0.913, -9.687], [-4.615, 4.453, -9.576], [-9.361, 1.761, -9.576], [-10.77, -0.928, -9.587], [-3.206, 1.762, -9.581], [-13.976, -0.88, -7.898], [-1.534, 4.484, -7.815], [-12.44, 1.794, -7.816], [-6.236, 1.762, -7.762], [-7.739, -0.928, -7.763], [-4.661, -0.897, -7.684], [-9.316, 1.794, -7.685], [-10.877, -0.89, -7.702], [-3.1, 1.802, -7.698], [0.001, 0.016, -7.222], [-1.54, 2.7, -7.195], [-12.435, 0.01, -7.196], [-6.216, -0.013, -7.14], [-7.76, 2.677, -7.14], [-4.679, 2.678, -7.161], [-9.297, -0.012, -7.165], [-3.094, -0.004, -7.17], [-10.882, 2.686, -7.169], [-12.438, 0.006, -5.289], [-9.313, -0.01, -5.26], [-10.885, 2.683, -5.265], [-6.215, -0.002, -5.248], [-7.761, 2.688, -5.248], [-3.092, -0.007, -5.266], [-4.664, 2.68, -5.257], [0.0, 0.016, -5.308], [-1.538, 2.695, -5.288], [0.0, 1.798, -4.682], [-10.875, -0.898, -4.694], [-12.433, 1.796, -4.687], [-7.765, -0.9, -4.669], [-9.321, 1.788, -4.686], [-4.655, 4.478, -4.686], [-6.212, 1.789, -4.669], [-1.544, 4.486, -4.687], [-3.101, 1.792, -4.694], [0.0, 1.793, -2.781], [-10.871, -0.897, -2.781], [-12.424, 1.793, -2.781], [-7.765, -0.897, -2.781], [-9.318, 1.793, -2.781], [-4.659, 4.483, -2.781], [-6.212, 1.793, -2.781], [-1.553, 4.483, -2.781], [-3.106, 1.793, -2.781], [-12.424, 0.0, -2.193], [-9.318, 0.0, -2.193], [-10.871, 2.69, -2.193], [-6.212, 0.0, -2.193], [-7.765, 2.69, -2.193], [-3.106, 0.0, -2.193], [-4.659, 2.69, -2.193], [0.0, 0.0, -2.193], [-1.553, 2.69, -2.193], [-12.424, 0.0, -0.294], [-9.318, 0.0, -0.294], [-10.871, 2.69, -0.294], [-6.212, 0.0, -0.294], [-7.765, 2.69, -0.294], [-3.106, 0.0, -0.294], [-4.659, 2.69, -0.294], [0.0, 0.0, -0.294], [-1.553, 2.69, -0.294], [0.0, 1.793, 0.294], [-10.871, -0.897, 0.294], [-12.424, 1.793, 0.294], [-7.765, -0.897, 0.294], [-9.318, 1.793, 0.294], [-4.659, 4.483, 0.294], [-6.212, 1.793, 0.294], [-1.553, 4.483, 0.294], [-3.106, 1.793, 0.294], [0.0, 1.793, 2.193], [-10.871, -0.897, 2.193], [-12.424, 1.793, 2.193], [-7.765, -0.897, 2.193], [-9.318, 1.793, 2.193], [-4.659, 4.483, 2.193], [-6.212, 1.793, 2.193], [-1.553, 4.483, 2.193], [-3.106, 1.793, 2.193], [-12.424, 0.0, 2.781], [-9.318, 0.0, 2.781], [-10.871, 2.69, 2.781], [-6.212, 0.0, 2.781], [-7.765, 2.69, 2.781], [-3.106, 0.0, 2.781], [-4.659, 2.69, 2.781], [0.0, 0.0, 2.781], [-1.553, 2.69, 2.781], [-12.424, 0.0, 4.688], [-9.319, 0.005, 4.684], [-10.872, 2.69, 4.688], [-6.214, 0.003, 4.685], [-7.766, 2.698, 4.677], [-3.104, 0.003, 4.685], [-4.66, 2.688, 4.681], [-0.001, 0.005, 4.684], [-1.553, 2.698, 4.677], [-0.009, 1.8, 5.268], [-10.868, -0.895, 5.272], [-12.429, 1.794, 5.271], [-7.769, -0.893, 5.272], [-9.312, 1.799, 5.268], [-4.659, 4.481, 5.26], [-6.22, 1.8, 5.264], [-1.551, 4.486, 5.274], [-3.099, 1.8, 5.265], [-3.09, 1.806, 7.164], [-6.23, 1.805, 7.164], [-0.022, 1.809, 7.168], [-9.301, 1.808, 7.167], [-4.66, 4.471, 7.158], [-12.435, 1.788, 7.178], [-10.863, -0.901, 7.179], [-7.772, -0.883, 7.176], [-1.55, 4.496, 7.18], [-6.207, 0.009, 7.73], [-3.115, 0.012, 7.734], [-4.66, 2.664, 7.743], [-12.434, -0.022, 7.747], [-10.865, 2.668, 7.747], [-0.003, 0.029, 7.764], [-9.318, 0.029, 7.766], [-1.557, 2.716, 7.801], [-7.766, 2.717, 7.795], [-6.175, 0.005, 9.614], [-3.147, 0.013, 9.619], [-4.662, 2.614, 9.634], [-12.424, -0.07, 9.639], [-10.876, 2.621, 9.639], [-13.965, -2.629, 9.672], [-9.333, 0.061, 9.675], [-7.762, 2.787, 9.731], [-1.563, 2.786, 9.742], [-4.659, 4.426, 10.129], [-12.452, 1.742, 10.165], [-10.848, -0.947, 10.166], [-7.756, -0.764, 10.262], [-1.568, 4.62, 10.26], [-6.24, 1.784, 10.302], [-3.087, 1.788, 10.324], [-0.036, 1.843, 10.389], [-9.285, 1.845, 10.387], [-1.831, 0.752, 12.287], [-7.44, 0.774, 12.266], [-10.271, -1.685, 12.349], [-13.008, 1.029, 12.354], [-4.636, 3.759, 12.386], [-3.229, 2.241, 13.394], [-6.054, 2.253, 13.392], [-8.888, 2.183, 13.354], [-0.4, 2.188, 13.361], [-11.636, -0.357, 13.58], [-11.635, 2.332, 13.602], [-0.46, 4.89, 13.666], [-8.82, -0.492, 13.603], [-6.049, -0.418, 13.687], [-3.231, -0.429, 13.699], [-4.639, 0.936, 15.003], [-1.863, 3.554, 15.006], [-7.424, 3.55, 14.967], [-10.229, 0.914, 14.973], [-13.043, -1.769, 15.001], [-0.459, 2.247, 16.307], [-11.637, 2.25, 16.353], [-6.038, 2.247, 16.309], [-3.248, -0.439, 16.432], [-8.828, -0.452, 16.333], [-3.25, 2.251, 16.329], [-0.46, 4.94, 16.417], [-8.828, 2.238, 16.259], [-6.034, -0.45, 16.429], [-11.638, -0.435, 16.334], [-4.632, 3.607, 17.792], [-1.86, 0.908, 17.785], [-10.231, -1.79, 17.691], [-7.418, 0.893, 17.73], [-13.056, 0.902, 17.748], [-0.46, 4.923, 19.214], [-11.668, -0.456, 19.058], [-6.006, -0.458, 19.232], [-3.26, 2.271, 19.141], [-8.81, 2.252, 19.046], [-3.231, -0.415, 19.192], [-0.486, 2.238, 19.158], [-8.798, -0.46, 19.062], [-6.031, 2.228, 19.144], [-11.657, 2.259, 19.089]]}}], "notes_on_the_results": {"notes": ["the search could add or remove atoms at the chemical potentials given, as if from a reservoir, and the interface energy includes what that gained; had the two crystals been their only source, with pure elements left over, the same cells would give 3.13 J/m², or less if those elements reacted in turn"]}, "run_times": ["structure search with the learned potential PET-MAD, 3 runs (129 to 227 atoms): 728 to 1,460 s each on 16 vCPUs (AMD EPYC).", "r²SCAN relaxation in our DFT code (227 atoms): 539 s on 16 vCPUs (AMD EPYC).", "r²SCAN single point in our DFT code (227 atoms): 820 s on 16 vCPUs (AMD EPYC)."]}